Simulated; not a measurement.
{"material": "PdH on α-Ga₂O₃(0001)", "family": "contacts to zinc oxide and gallium oxide", "design": {"semiconductor": "alpha-Ga2O3", "face": "(0001)", "contact": "PdH"}, "name": "PdH on α-Ga₂O₃(0001)", "semiconductor": "alpha-Ga2O3", "semiconductor_face": "(0001)", "contact": "PdH", "contact_structure": "relaxed from COD 1539199", "contact_space_group": "Fm-3m", "spin": "none, so any magnetic order is left out", "terminating_element": null, "segregated_element": null, "method": "Periodic cells of alternating semiconductor and contact, each with two interfaces and its own orientation of the contact, which takes the strain. The learned potential PET-MAD chose each cell's endings and arrangement. Our DFT code then relaxed all but the semiconductor's middle in r²SCAN (PAW, 480 eV). A barrier joins r²SCAN's Fermi level to the bulk's HSE06 band edges through the electrostatic potential in that middle, with spin–orbit coupling in the valence edge. It and the interface energy are means of the cell's two interfaces. The interface energy is against the bulk semiconductor and the strained contact, whose strain energy is the learned potential's, at the chemical potentials given, which are in the middle of any range that is left free, and against the pure element for any added atoms. That with no reservoir has each cell at the potentials that favour it least, of those that the two crystals allow. A relaxation has settled once its forces are under 0.12 eV/Å and the next step promises under 0.03 eV, or once they are under 0.35 eV/Å and two steps have gained under 0.03 eV.", "check_against_measurements": {"summary": "This method failed its comparison with measurements on such contacts. Against published electron barriers of 28 contacts on ZnO and β-Ga₂O₃, it was 0.57 eV off (root mean square), and 0.28 eV too low on average. The difference between two contacts was 0.75 eV off, which is worse than the 0.25 eV of predicting none, as it makes barriers vary with the metal far more than measured ones do. Compounds and interface energies are unchecked. That comparison came before the search was made to favour stoichiometric faces, and a rerun of most of its cases was still worse than predicting none. The calculated gaps of ZnO and β-Ga₂O₃ are only 2.50 and 4.19 eV, against a measured 3.35 (as quoted in Allen's thesis, University of Canterbury, 2008) and 4.88 (as quoted by Mock et al., Physical Review B 96, 245205, 2017), so hole barriers are probably too low. So these values are this method's, and aren't known to be a real contact's.", "properties": {}}, "notes": ["with one cell, the barrier is that of the arrangement found, and another search could give a different one", "every interface is clean and at 0 K; the search lets the outer 3 to 4 Å of each crystal mix, which for a reactive metal can take up most or all of the contact, as that may be only 11 Å thick", "the search is short and can miss the lowest arrangement, and the barriers have no image lowering or band bending", "the k-mesh is shifted to leave out the zone's centre, so states at a band's very edge aren't sampled; a negative barrier means that the Fermi level lies in the band, and its size is rough", "VASP supplied the band edges' small steps from the k-mesh to the true extrema, and the spin–orbit shift", "in choosing the cells, any more or less O than a stoichiometric face has was priced at whichever end of the semiconductor's range of chemical potentials favours it least"], "electron_barrier_eV": 1.92, "hole_barrier_eV": 2.7, "hse06_band_gap_eV": 4.62, "interface_energy_J_per_m2": 0.91, "interface_energy_with_no_reservoir_J_per_m2": 0.95, "values_are": "means over the cells", "cells_without_a_result": 0, "barrier_standard_error_eV": 0.45, "barrier_standard_error_is": "from the difference between a cell's two interfaces", "chemical_potentials_against_the_elements_eV": {"Ga": -2.59, "O": -1.72, "Pd": -0.07, "H": -0.07}, "cells": [{"contact_face": "(111)", "contact_strains_percent": [-0.8, -0.8], "area_angstrom2": 43.0, "formula": "H34Ga40O60Pd30", "electron_barrier_eV": 1.92, "hole_barrier_eV": 2.7, "interface_energy_J_per_m2": 0.91, "rough_electron_barriers_at_the_semiconductors_upper_and_lower_faces_from_the_field_in_its_middle_eV": [1.47, 2.37], "k_mesh": [6, 4, 1], "largest_force_eV_per_angstrom": 0.146, "relaxation_settled": true, "thickest_mixed_layer_angstrom": 0.0, "contact_atoms": 64, "contact_atoms_over_3.6_angstrom_from_the_semiconductors": 41, "structure_from_the_learned_potential": {"lattice_angstrom": [[4.984, 0.0, 0.0], [0.0, 8.633, 0.0], [0.645, 2.834, 36.22]], "species": ["H", "H", "H", "H", "H", "Pd", "Pd", "Pd", "Pd", "Pd", "Pd", "H", "H", "H", "H", "H", "H", "H", "Ga", "Ga", "O", "O", "O", "O", "O", "O", "Ga", "Ga", "Ga", "Ga", "O", "O", "O", "O", "O", "O", "Ga", "Ga", "Ga", "Ga", "O", "O", "O", "O", "O", "O", "Ga", "Ga", "Ga", "Ga", "O", "O", "O", "O", "O", "O", "Ga", "Ga", "Ga", "Ga", "O", "O", "O", "O", "O", "O", "Ga", "Ga", "Ga", "Ga", "O", "O", "O", "O", "O", "O", "Ga", "Ga", "Ga", "Ga", "O", "O", "O", "O", "O", "O", "Ga", "Ga", "Ga", "Ga", "O", "O", "O", "O", "O", "O", "Ga", "Ga", "Ga", "Ga", "O", "O", "O", "O", "O", "O", "Ga", "Ga", "Ga", "Ga", "O", "O", "O", "O", "O", "O", "H", "Ga", "Ga", "H", "H", "H", "Pd", "Pd", "Pd", "Pd", "Pd", "Pd", "H", "H", "H", "H", "H", "H", "Pd", "Pd", "Pd", "Pd", "Pd", "Pd", "H", "H", "H", "H", "H", "H", "Pd", "Pd", "Pd", "Pd", "Pd", "Pd", "H", "H", "H", "H", "H", "H", "Pd", "Pd", "Pd", "Pd", "Pd", "Pd"], "cartesian_positions_angstrom": [[4.21, 4.409, -13.886], [4.242, 7.31, -13.831], [1.936, 2.84, -13.553], [1.7, 0.197, -13.626], [1.728, 5.83, -13.874], [2.537, 4.373, -12.322], [0.056, 0.074, -12.246], [2.524, 1.515, -12.295], [0.051, 5.825, -12.287], [2.553, 7.264, -12.043], [0.028, 2.94, -12.025], [3.413, 0.101, -11.499], [3.392, 5.774, -11.512], [0.853, 7.227, -11.489], [0.897, 4.43, -11.521], [0.839, 1.48, -11.471], [3.347, 2.962, -11.479], [1.133, 5.443, -9.805], [2.64, 7.333, -9.591], [0.018, 2.843, -9.461], [1.658, 5.754, -9.051], [1.779, 2.833, -8.984], [4.086, 1.363, -8.964], [1.71, 0.101, -8.946], [4.23, 4.425, -8.936], [4.304, 7.102, -8.931], [0.046, 8.622, -8.077], [2.547, 4.263, -8.06], [2.523, 1.426, -7.752], [4.938, 5.755, -7.622], [3.231, 5.633, -6.739], [0.974, 4.341, -6.739], [0.768, 7.271, -6.722], [0.808, 1.312, -6.72], [3.26, 2.97, -6.716], [3.475, 0.009, -6.71], [0.018, 2.865, -5.909], [2.491, 7.213, -5.893], [4.977, 0.008, -5.307], [2.494, 4.317, -5.289], [1.725, 8.501, -4.47], [4.235, 1.571, -4.467], [1.513, 2.885, -4.475], [4.233, 4.19, -4.486], [1.742, 5.881, -4.469], [4.005, 7.195, -4.478], [2.492, 1.439, -3.657], [0.0, 5.755, -3.657], [0.0, 2.878, -3.064], [2.492, 7.194, -3.064], [0.757, 4.445, -2.24], [3.249, 2.75, -2.24], [0.979, 1.439, -2.24], [3.249, 0.128, -2.24], [0.757, 7.066, -2.24], [3.471, 5.755, -2.24], [2.492, 4.316, -1.417], [0.0, 0.0, -1.417], [2.492, 1.439, -0.823], [0.0, 5.755, -0.823], [4.228, 1.311, 0.0], [1.736, 3.006, 0.0], [4.005, 4.316, 0.0], [1.736, 5.627, 0.0], [4.228, 7.322, 0.0], [1.513, 8.633, 0.0], [0.0, 2.878, 0.823], [2.492, 7.194, 0.823], [2.492, 4.316, 1.417], [4.984, 8.633, 1.417], [3.249, 5.884, 2.24], [0.757, 4.188, 2.24], [3.471, 2.878, 2.24], [0.757, 1.567, 2.24], [3.249, 8.505, 2.24], [0.979, 7.194, 2.24], [0.0, 5.755, 3.064], [2.492, 1.439, 3.064], [0.0, 2.878, 3.657], [2.492, 7.194, 3.657], [1.734, 2.745, 4.491], [4.228, 4.443, 4.495], [1.513, 5.758, 4.492], [4.228, 7.062, 4.492], [1.736, 0.126, 4.494], [4.006, 1.441, 4.493], [2.489, 4.316, 5.3], [4.983, 8.632, 5.301], [-0.0, 5.753, 5.903], [2.493, 1.436, 5.902], [0.989, 4.314, 6.722], [3.481, 8.627, 6.724], [3.249, 3.005, 6.736], [0.76, 1.308, 6.74], [3.251, 5.629, 6.744], [0.755, 7.319, 6.741], [0.005, 2.885, 7.526], [2.495, 7.202, 7.532], [0.013, 8.619, 8.148], [2.507, 4.306, 8.148], [4.186, 1.518, 8.968], [4.252, 4.187, 8.976], [1.76, 8.492, 8.979], [1.513, 2.864, 8.982], [1.702, 5.837, 8.986], [4.014, 7.18, 9.004], [2.47, 1.448, 9.882], [4.969, 5.759, 9.895], [4.979, 2.762, 10.301], [2.491, 7.081, 10.314], [3.334, 2.734, 11.182], [0.973, 1.382, 11.177], [3.477, 5.711, 11.214], [0.859, 7.04, 11.231], [0.838, 4.315, 11.24], [3.326, 8.625, 11.254], [0.324, 4.564, 12.029], [2.677, 4.238, 11.996], [0.177, 8.565, 11.994], [2.81, 0.269, 12.031], [3.31, 1.558, 13.569], [0.782, 2.989, 13.567], [4.094, 3.056, 14.209], [1.583, 7.331, 14.106], [4.087, 5.886, 14.106], [1.626, 1.531, 14.242], [1.635, 4.403, 14.255], [4.14, 0.152, 14.264], [2.452, 5.915, 14.797], [4.946, 7.26, 14.855], [2.316, 0.036, 14.998], [4.804, 4.542, 14.994], [2.406, 2.958, 15.856], [4.928, 1.537, 15.871], [3.265, 4.397, 16.722], [0.799, 2.972, 16.717], [3.217, 7.288, 16.624], [0.72, 5.85, 16.627], [3.304, 1.542, 16.704], [0.782, 0.109, 16.726], [3.908, 3.139, 17.97], [1.434, 1.349, 18.073], [4.093, 5.934, 17.534], [1.559, 4.504, 17.516], [4.076, 0.0, 17.481], [1.607, 7.192, 17.534], [2.374, 5.842, 19.056], [4.907, 4.384, 19.132], [2.401, 0.092, 19.126], [4.86, 7.275, 19.06], [2.453, 2.942, 19.138], [4.936, 1.528, 19.156], [3.205, 4.46, 19.934], [0.552, 3.222, 20.449], [3.259, 7.194, 19.95], [0.708, 5.769, 20.552], [3.213, 1.672, 20.322], [0.721, 0.035, 19.898], [1.521, 7.235, 21.497], [4.044, 5.828, 21.486], [1.598, 1.53, 21.589], [4.035, 0.083, 21.53], [1.564, 4.397, 21.522], [4.056, 2.923, 21.556]]}, "structure_relaxed_in_r2scan": {"lattice_angstrom": [[4.984, 0.0, 0.0], [0.0, 8.633, 0.0], [0.74, 2.877, 36.154]], "species": ["H", "H", "H", "H", "H", "Pd", "Pd", "Pd", "Pd", "Pd", "Pd", "H", "H", "H", "H", "H", "H", "H", "Ga", "Ga", "O", "O", "O", "O", "O", "O", "Ga", "Ga", "Ga", "Ga", "O", "O", "O", "O", "O", "O", "Ga", "Ga", "Ga", "Ga", "O", "O", "O", "O", "O", "O", "Ga", "Ga", "Ga", "Ga", "O", "O", "O", "O", "O", "O", "Ga", "Ga", "Ga", "Ga", "O", "O", "O", "O", "O", "O", "Ga", "Ga", "Ga", "Ga", "O", "O", "O", "O", "O", "O", "Ga", "Ga", "Ga", "Ga", "O", "O", "O", "O", "O", "O", "Ga", "Ga", "Ga", "Ga", "O", "O", "O", "O", "O", "O", "Ga", "Ga", "Ga", "Ga", "O", "O", "O", "O", "O", "O", "Ga", "Ga", "Ga", "Ga", "O", "O", "O", "O", "O", "O", "H", "Ga", "Ga", "H", "H", "H", "Pd", "Pd", "Pd", "Pd", "Pd", "Pd", "H", "H", "H", "H", "H", "H", "Pd", "Pd", "Pd", "Pd", "Pd", "Pd", "H", "H", "H", "H", "H", "H", "Pd", "Pd", "Pd", "Pd", "Pd", "Pd", "H", "H", "H", "H", "H", "H", "Pd", "Pd", "Pd", "Pd", "Pd", "Pd"], "cartesian_positions_angstrom": [[4.128, 4.392, -13.811], [4.214, 7.24, -13.818], [1.924, 2.91, -13.288], [1.669, 0.26, -13.288], [1.6, 5.79, -13.915], [2.557, 4.37, -12.347], [0.091, 0.08, -12.308], [2.579, 1.506, -12.285], [0.077, 5.812, -12.357], [2.572, 7.26, -12.074], [0.062, 2.922, -12.089], [3.465, 0.09, -11.512], [3.391, 5.795, -11.526], [0.854, 7.186, -11.543], [0.896, 4.438, -11.556], [0.788, 1.472, -11.458], [3.424, 2.981, -11.479], [1.113, 5.463, -9.803], [2.638, 7.329, -9.579], [0.018, 2.847, -9.451], [1.655, 5.755, -9.052], [1.774, 2.837, -8.978], [4.088, 1.371, -8.951], [1.71, 0.1, -8.946], [4.228, 4.422, -8.932], [4.301, 7.105, -8.927], [0.045, 8.624, -8.065], [2.545, 4.263, -8.049], [2.523, 1.425, -7.739], [4.937, 5.756, -7.612], [3.23, 5.634, -6.738], [0.973, 4.344, -6.735], [0.769, 7.272, -6.72], [0.809, 1.313, -6.717], [3.255, 2.97, -6.713], [3.473, 0.011, -6.706], [0.017, 2.867, -5.905], [2.493, 7.213, -5.887], [4.979, 0.008, -5.3], [2.492, 4.318, -5.282], [1.728, 8.501, -4.471], [4.235, 1.571, -4.469], [1.512, 2.886, -4.474], [4.23, 4.192, -4.485], [1.741, 5.882, -4.468], [4.006, 7.195, -4.477], [2.492, 1.439, -3.657], [0.0, 5.755, -3.657], [0.0, 2.878, -3.064], [2.492, 7.194, -3.064], [0.757, 4.445, -2.24], [3.249, 2.75, -2.24], [0.979, 1.439, -2.24], [3.249, 0.128, -2.24], [0.757, 7.066, -2.24], [3.471, 5.755, -2.24], [2.492, 4.316, -1.417], [0.0, 0.0, -1.417], [2.492, 1.439, -0.823], [0.0, 5.755, -0.823], [4.228, 1.311, 0.0], [1.736, 3.006, 0.0], [4.005, 4.316, 0.0], [1.736, 5.627, 0.0], [4.228, 7.322, 0.0], [1.513, 8.633, 0.0], [0.0, 2.878, 0.823], [2.492, 7.194, 0.823], [2.492, 4.316, 1.417], [4.984, 8.633, 1.417], [3.249, 5.884, 2.24], [0.757, 4.188, 2.24], [3.471, 2.878, 2.24], [0.757, 1.567, 2.24], [3.249, 8.505, 2.24], [0.979, 7.194, 2.24], [0.0, 5.755, 3.064], [2.492, 1.439, 3.064], [0.0, 2.878, 3.657], [2.492, 7.194, 3.657], [1.737, 2.748, 4.486], [4.229, 4.445, 4.49], [1.515, 5.759, 4.488], [4.23, 7.065, 4.487], [1.739, 0.128, 4.49], [4.008, 1.441, 4.489], [2.492, 4.318, 5.301], [4.987, 8.634, 5.302], [0.004, 5.758, 5.901], [2.5, 1.44, 5.9], [0.994, 4.32, 6.716], [3.486, 8.632, 6.718], [3.258, 3.012, 6.729], [0.766, 1.314, 6.731], [3.256, 5.635, 6.738], [0.764, 7.324, 6.734], [0.014, 2.891, 7.52], [2.503, 7.209, 7.531], [0.024, 8.627, 8.146], [2.519, 4.314, 8.146], [4.197, 1.531, 8.954], [4.266, 4.202, 8.967], [1.773, 8.504, 8.967], [1.522, 2.874, 8.971], [1.714, 5.848, 8.978], [4.027, 7.188, 8.997], [2.48, 1.459, 9.875], [4.983, 5.773, 9.898], [4.987, 2.782, 10.29], [2.506, 7.09, 10.312], [3.338, 2.751, 11.16], [0.977, 1.396, 11.156], [3.488, 5.716, 11.208], [0.87, 7.064, 11.222], [0.855, 4.333, 11.237], [3.342, 8.639, 11.239], [0.347, 4.614, 12.019], [2.689, 4.241, 12.023], [0.186, 8.588, 12.014], [2.823, 0.268, 12.02], [3.186, 1.499, 13.536], [0.645, 2.955, 13.525], [3.966, 2.98, 14.216], [1.441, 7.269, 14.131], [3.923, 5.816, 14.136], [1.478, 1.469, 14.184], [1.5, 4.331, 14.273], [3.992, 0.096, 14.262], [2.287, 5.868, 14.883], [4.783, 7.199, 14.871], [2.182, 0.005, 14.975], [4.708, 4.474, 14.95], [2.488, 2.949, 15.729], [4.91, 1.498, 15.806], [3.228, 4.376, 16.674], [0.746, 2.944, 16.702], [3.17, 7.25, 16.612], [0.7, 5.839, 16.622], [3.221, 1.514, 16.676], [0.707, 0.075, 16.62], [4.205, 3.17, 17.798], [1.671, 1.527, 18.112], [4.131, 5.945, 17.613], [1.532, 4.472, 17.505], [4.034, -0.011, 17.477], [1.587, 7.128, 17.744], [2.382, 5.815, 19.03], [4.902, 4.372, 19.096], [2.382, 0.048, 19.022], [4.856, 7.252, 18.998], [2.433, 2.932, 19.099], [4.916, 1.497, 19.065], [3.195, 4.446, 19.995], [0.665, 3.215, 20.419], [3.169, 7.2, 19.992], [0.733, 5.704, 20.543], [3.252, 1.713, 20.361], [0.666, 0.057, 19.821], [1.57, 7.241, 21.411], [4.099, 5.826, 21.437], [1.62, 1.514, 21.457], [4.063, 0.085, 21.434], [1.618, 4.388, 21.477], [4.114, 2.929, 21.494]]}}], "run_times": ["structure search with the learned potential PET-MAD (164 atoms): 1,157 s on 16 vCPUs (AMD EPYC).", "r²SCAN relaxation in our DFT code (164 atoms): 486 s on 16 vCPUs (Intel Xeon).", "r²SCAN single point in our DFT code (164 atoms): 1,034 s on 16 vCPUs (Intel Xeon)."]}